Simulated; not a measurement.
{"formula": "Hf3Pd2PtAl3", "space_group": "P-6", "property": "relaxed structure and formation energy", "method": {"name": "r²SCAN", "program": "dft", "known_error": "On alloys and other crystals with few anions or none in our tests, it missed measured formation enthalpies by 0.05 eV per atom and volumes by 1.5% on average. Its competing phases and elements may have used any of our builds. Put on one zero, their energies agreed within 0.13 meV per atom in nine of ten, but about one magnetic run in fifty ended in another state."}, "notes": ["A learned potential took the relaxation's first steps, and DFT finished it. No distortion of lower symmetry was looked for, except any that an order of spins or orbitals brings, so the crystal may be unstable against one.", "The values with spin–orbit coupling rest on a further run, with no atom moved. All the others leave it out.", "The hull is built from a list of measured and predicted phases of these elements, in the same method. Most of those were relaxed by a learned potential and then loosely by DFT, which in a few left the potential's cell as it was.", "In our tests the cohesive energies of 22 transition metals missed by 0.4 eV per atom on average, and a compound carries its elements' errors in proportion.", "The states at the Fermi level are averaged over about 0.1 eV.", "A label such as Hf1 counts that element's sites, in the structure's order.", "The formation energy is relative to hcp Hf, fcc Pd (ferromagnetic in r²SCAN, unlike the real metal; the moments lower that metal by about 10 meV per Pd atom), fcc Pt and fcc Al.", "Our list of phases has no other structure of this formula, so none was compared."], "values": {"formation_energy_eV_per_atom": -0.893, "energy_above_hull_meV_per_atom": 0, "cohesive_energy_eV_per_atom": 5.75, "band_gap_eV": 0.0, "states_at_fermi_level_per_eV_per_atom": 0.47, "unenhanced_sommerfeld_coefficient_mJ_per_K2_per_mol_of_atoms": 1.1, "density_g_per_cm3": 10.92, "volume_Å3_per_atom": 17.3, "magnetic_order": "none", "formation_energy_with_spin_orbit_eV_per_atom": -0.897, "band_gap_with_spin_orbit_eV": 0.0, "states_at_fermi_level_with_spin_orbit_per_eV_per_atom": 0.45, "dimensions_of_bonding": 3, "is_polar": false, "nearest_neighbours_Å": {"Pd–Al": 2.55, "Pt–Al": 2.7, "Hf–Pt": 2.76, "Hf–Pd": 2.78}, "neighbours": {"Hf1": "2 Pt at 2.76 Å, 3 Pd (2 at 2.85 and 1 at 2.89 Å), 6 Al (2 at 2.98, 2 at 3.02 and 2 at 3.17 Å) and 4 Hf (2 at 3.54 and 2 at 3.55 Å)", "Hf2": "3 Pd (2 at 2.78 and 1 at 2.90 Å), 2 Pt at 2.84 Å, 6 Al (2 at 2.98, 2 at 3.03 and 2 at 3.17 Å) and 4 Hf (2 at 3.50 and 2 at 3.55 Å)", "Pd1 and Pd2": "6 Al at 2.55 Å and 3 Hf at 2.89 to 2.90 Å", "Pd3": "3 Al at 2.69 Å, 6 Hf (3 at 2.78 and 3 at 2.85 Å) and 1 Pd at 3.10 Å", "Pt": "3 Al at 2.70 Å, 6 Hf (3 at 2.76 and 3 at 2.84 Å) and 1 Pt at 3.10 Å", "Al": "3 Pd (2 at 2.55 and 1 at 2.69 Å), 1 Pt at 2.70 Å, 6 Hf at 2.98 to 3.17 Å and 2 Al at 3.18 Å"}, "lowest_mixture_of_other_formulas": [{"formula": "HfPdAl", "space_group": "P-62c", "share_of_atoms": 0.667, "formation_energy_eV_per_atom": -0.77, "structure_is_by_analogy": true}, {"formula": "HfPtAl", "space_group": "P-62c", "share_of_atoms": 0.333, "formation_energy_eV_per_atom": -1.118, "structure_is_from": "the Materials Project"}], "energy_above_that_mixture_meV_per_atom": -7}, "structure": {"cell": {"a": 7.126, "c": 7.082}, "sites": [["Hf", "3j", 0.0208, 0.4161, 0], ["Hf", "3k", 0.4191, 0.0244, 0.5], ["Pd", "1a", 0, 0, 0], ["Pd", "1b", 0, 0, 0.5], ["Pd", "2h", "1/3", "2/3", 0.2811], ["Pt", "2i", "2/3", "1/3", 0.2187], ["Al", "6l", 0.0015, 0.743, 0.2497]], "relaxed_in": "r²SCAN", "before_relaxation": {"source": "a guess, made by putting other elements into another crystal's structure, and relaxing or resizing it with learned potentials", "space_group": "P-6", "cell": {"a": 7.168, "c": 6.988}, "sites": [["Hf", "3j", 0.0194, 0.4129, 0], ["Hf", "3k", 0.4162, 0.0259, 0.5], ["Pd", "1a", 0, 0, 0], ["Pd", "1b", 0, 0, 0.5], ["Pd", "2h", "1/3", "2/3", 0.284], ["Pt", "2i", "2/3", "1/3", 0.2214], ["Al", "6l", 0.0026, 0.741, 0.25]]}}, "notes_on_the_results": {"notes": ["The relaxed crystal is itself among the listed phases, one built by analogy with a form of Hf₃Pd₂PtGa₃.", "No lower state came from starting with parallel spins."]}, "run_times": {"relaxation_and_ground_state": ["The learned potential PET-MAD, first guess at the structure, which DFT may not use (18 atoms): 11 s on 4 vCPUs (AMD EPYC).", "r²SCAN single point, 2 runs (18 atoms): 29 s (5×5×5 k-mesh, light settings) and 83 s (4×4×4 k-mesh, spin-polarised) on 4 vCPUs (Intel Xeon).", "r²SCAN single point, 3 runs (18 atoms): from 12 s (7×7×7 k-mesh) to 20 s (5×5×5 k-mesh, spin-polarised, light settings) on 16 vCPUs, summing to 52 s.", "r²SCAN relaxation (18 atoms, 162 k-points, 6 steps): 41 s on 16 vCPUs (Intel Xeon).", "r²SCAN single point with band energies (18 atoms, 6×6×6 k-mesh, bands at 106 k-points): 38 s on 16 vCPUs (Intel Xeon).", "r²SCAN single point with density of states (18 atoms, 4×4×4 k-mesh, 8×8×8 k-mesh for the density of states): 19 s on 16 vCPUs (Intel Xeon).", "r²SCAN+SOC single point with density of states (18 atoms, 4×4×4 k-mesh, 8×8×8 k-mesh for the density of states): 89 s on 16 vCPUs (Intel Xeon).", "Together these used 72 vCPU-minutes."]}}